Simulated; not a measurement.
{"formula": "Fe4Pd5Pt", "space_group": "P4/mmm", "property": "orbital make-up of the electronic states", "method": {"name": "r²SCAN, with Löwdin's projections of the states", "program": "our DFT code", "known_error": "In our tests on 61 crystals, our DFT code and VASP agreed within 0.05 eV on a centre and 1 point on a share nine times in ten, but another choice of orbitals often changes a share by 10 to 60% of itself, and typically moves a centre by 0.1 eV, or by 0.3 for an early metal's d and 0.7 for a metal's p."}, "notes": ["Our DFT code projects the states on free atoms' orbitals, made orthogonal by Löwdin's method, and our own script averages over energy, so counts and shares are approximate.", "A shell's centre is the mean energy of the middle 80% of its filled states, over all its element's atoms, and its marks are the means around their 10% and 90% points. Its count includes its share of the bonds, so a formally empty shell has one too.", "Energies are from the Fermi level, and states are counted down to −12 eV. A shell may have gaps between its marks, so its centre is a mean and needn't be a level. Weight in a distant band can pull a mark far out, and the centre too.", "Densities of states are of both spins, and are converged to about 5%, except beside narrow peaks and in dips. Those at the Fermi level are averaged over about 0.1 eV, so beside a steep edge they take in its tail.", "The rest of the states lies in shells that aren't named, such as most elements' outer s, or in no orbital, as between the atoms. Most metals' empty p shells aren't projected on, so their neighbours' counts and shares take in part of that weight.", "These states are calculated without spin–orbit coupling, which would split Pt 5d.", "The remaining notes are on the crystal's structure and ground state.", "r²SCAN puts the magnetic metals Cr, Fe and Co too low in energy beside many of their compounds, so one that has been made can seem unstable, most of all where that element is among its competing phases.", "r²SCAN can give a metal moments that are too large, or that the real one lacks, and can choose the wrong order."], "caution": "The crystal's structure or ground state is in some doubt; see the notes after the results.", "structure": {"cell": {"a": 2.716, "c": 18.972}, "sites": [["Fe", "2g", 0, 0, 0.0983], ["Fe", "2g", 0, 0, 0.2948], ["Pd", "1c", 0.5, 0.5, 0], ["Pd", "2h", 0.5, 0.5, 0.1964], ["Pd", "2h", 0.5, 0.5, 0.3904], ["Pt", "1b", 0, 0, 0.5]], "relaxed_in": "r²SCAN", "starting_structure": "a calculated one from the Alexandria database"}, "values": {"filled_shells": {"Fe 3d": {"electrons_per_atom": 6.5, "centre_eV": -3.26, "lower_mark_eV": -5.3, "upper_mark_eV": -0.7}, "Pd 4d": {"electrons_per_atom": 9.3, "centre_eV": -3.37, "lower_mark_eV": -5.4, "upper_mark_eV": -1.4}, "Pt 5d": {"electrons_per_atom": 9.0, "centre_eV": -2.85, "lower_mark_eV": -5.4, "upper_mark_eV": -0.5}}, "states_at_the_fermi_level_per_eV_per_atom": 0.67, "mean_states_per_eV_per_atom_in_ranges_from_the_fermi_level": {"−1.5 to 0 eV": 0.95, "−0.3 to 0 eV": 0.81, "0 to 0.3 eV": 0.62, "0 to 1.5 eV": 0.78}, "shares_at_the_fermi_level_percent": {"Fe 3d": 49, "Pd 4d": 20, "Pt 5d": 11, "the rest": 19}, "states_at_the_fermi_level_per_eV_per_atom_of_its_element": {"Fe 3d": 0.82, "Pd 4d": 0.27, "Pt 5d": 0.76}}, "ground_state": {"method": "r²SCAN", "program": "our DFT code", "energy_above_hull_meV_per_atom": 71, "magnetic_order": "ferromagnetic", "kind_of_order_is_decided_in_this_method": false}, "notes_on_the_results": {"notes": ["Within 1.5 eV of the Fermi level the density of states, per eV and atom and averaged over about 0.1 eV, is highest (1.31) at the lower end of that range. Within 1.5 eV of the Fermi level it is lowest (0.52) at +0.60 eV.", "The remaining notes are on the crystal's structure and ground state.", "The magnetic order is undecided, since the lowest states are too close to rank with confidence."]}, "run_times": {"this_property": ["Our DFT code, r²SCAN single point with density of states (10 atoms, 507 k-points, 2,304-point k-mesh for the density of states, spin-polarised): 26 s on 16 vCPUs (AMD EPYC)."]}}